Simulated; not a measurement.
{"formula": "Cs3MnH5", "space_group": "I4/mcm", "property": "phonon spectrum", "method": {"name": "harmonic phonons by finite displacements in r²SCAN", "program": "The DFT code for the forces and phonopy 4.13 for the interpolation, with our own scripts for the force constants and sums", "known_error": "In our tests of r²SCAN on magnetic insulators, mostly with a U, the highest optical frequency at Γ, without any longitudinal shift, was typically 1% from the measured one and at worst 35% (17 crystals), and the entropy, which lacks the spins' part, up to 22% too low (4)."}, "notes": ["The force constants are from frozen waves at 4 distinct wavevectors, on a superlattice that is at least 16 Å across.", "The LO–TO splitting is from Born charges and ε∞ found by perturbation theory with PBEsol+U, on the crystal as relaxed in PBEsol+U, with a U of 3.9 eV on Mn, so the longitudinal modes and the highest frequency are less sure than the rest.", "The sums over the modes are given whether or not the crystal survives to each temperature, and leave out anharmonicity, thermal expansion and the spins' part.", "An instability between the calculated wavevectors could be missed, as could a weak one to a uniform strain.", "The Debye temperature is that of a Debye spectrum with the same mean frequency, and can lie far from the usual one, which rests on the sound waves.", "The dispersion's lines are in the reciprocal axes of the conventional cell, and run from Γ up to the wave that doubles the primitive cell. A point with * is interpolated, which is least sure for the lowest branches, and can make a real mode imaginary. At ζ = 0 the longitudinal modes have their shift for that direction.", "Wavevectors q are in the reciprocal axes of the conventional cell.", "The remaining notes are on the crystal's structure and ground state.", "r²SCAN can choose the wrong magnetic order, or give one to a crystal that really has none."], "caution": "The crystal's structure or ground state is in some doubt; see the notes after the results.", "values": {"has_imaginary_modes": false, "highest_frequency_cm-1": 1378, "optical_frequencies_at_gamma_cm-1": [25, 25, 39, 39, 43, 43, 47, 48, 51, 53, 57, 58, 59, 59, 74, 90, 90, 91, 91, 104, 111, 262, 262, 273, 280, 302, 302, 454, 482, 486, 486, 508, 510, 510, 526, 530, 539, 547, 547, 594, 639, 662, 662, 1318, 1321, 1321, 1323, 1325, 1325, 1361, 1364], "frequencies_at_zone_boundary_cm-1": {"q = (1/2, 0, 1/2)": [27, 27, 31, 31, 39, 39, 42, 42, 46, 46, 53, 53, 55, 55, 57, 57, 68, 68, 90, 90, 94, 94, 109, 109, 280, 280, 285, 285, 289, 289, 485, 485, 500, 500, 512, 512, 518, 518, 548, 548, 592, 592, 618, 618, 649, 649, 1318, 1318, 1326, 1326, 1345, 1345, 1368, 1368], "q = (1/2, 1/2, 0)": [29, 31, 36, 36, 36, 38, 39, 42, 48, 49, 49, 52, 55, 56, 60, 60, 62, 70, 87, 90, 92, 102, 105, 110, 247, 268, 281, 285, 310, 324, 459, 494, 494, 498, 505, 513, 513, 523, 550, 554, 558, 559, 582, 628, 675, 689, 1315, 1320, 1325, 1326, 1335, 1348, 1363, 1375], "q = (0, 0, 1)": [34, 34, 35, 35, 38, 38, 44, 45, 45, 48, 50, 50, 57, 57, 60, 60, 69, 70, 87, 87, 91, 91, 106, 118, 255, 255, 276, 284, 316, 316, 476, 488, 488, 512, 512, 518, 522, 546, 550, 550, 551, 561, 565, 650, 666, 666, 1315, 1315, 1322, 1337, 1337, 1364, 1369, 1378]}, "dispersion_cm-1": {"(ζ, 0, 0)": {"ζ = 0": [0, 0, 0, 25, 25, 39, 41, 43, 43, 47, 48, 51, 53, 57, 58, 59, 59, 74, 90, 91, 91, 104, 106, 111, 262, 262, 273, 280, 302, 302, 454, 482, 486, 508, 510, 510, 525, 526, 530, 539, 547, 594, 639, 648, 662, 665, 1318, 1321, 1321, 1323, 1325, 1360, 1361, 1364], "ζ = 1/2*": [28, 30, 31, 32, 37, 42, 42, 43, 43, 44, 50, 55, 55, 56, 57, 58, 67, 68, 89, 90, 90, 100, 104, 111, 277, 281, 282, 282, 292, 293, 468, 488, 493, 497, 510, 513, 518, 526, 543, 549, 571, 615, 616, 633, 639, 661, 1315, 1321, 1322, 1329, 1344, 1346, 1364, 1372], "ζ = 1": [34, 34, 35, 35, 38, 38, 44, 45, 45, 48, 50, 50, 57, 57, 60, 60, 69, 70, 87, 87, 91, 91, 106, 118, 255, 255, 276, 284, 316, 316, 476, 488, 488, 512, 512, 518, 522, 546, 550, 550, 551, 561, 565, 650, 666, 666, 1315, 1315, 1322, 1337, 1337, 1364, 1369, 1378]}, "(ζ, ζ, 0)": {"ζ = 0": [0, 0, 0, 25, 25, 39, 41, 43, 43, 47, 48, 51, 53, 57, 58, 59, 59, 74, 90, 91, 91, 104, 106, 111, 262, 262, 273, 280, 302, 302, 454, 482, 486, 508, 510, 510, 525, 526, 530, 539, 547, 594, 639, 648, 662, 665, 1318, 1321, 1321, 1323, 1325, 1360, 1361, 1364], "ζ = 1/4*": [18, 22, 29, 29, 34, 39, 41, 42, 43, 47, 51, 52, 54, 56, 56, 57, 65, 71, 89, 90, 92, 104, 104, 110, 264, 276, 279, 282, 293, 306, 459, 486, 489, 503, 507, 517, 517, 519, 542, 555, 559, 583, 615, 635, 667, 673, 1316, 1321, 1323, 1326, 1328, 1353, 1364, 1370], "ζ = 1/2": [29, 31, 36, 36, 36, 38, 39, 42, 48, 49, 49, 52, 55, 56, 60, 60, 62, 70, 87, 90, 92, 102, 105, 110, 247, 268, 281, 285, 310, 324, 459, 494, 494, 498, 505, 513, 513, 523, 550, 554, 558, 559, 582, 628, 675, 689, 1315, 1320, 1325, 1326, 1335, 1348, 1363, 1375]}, "(0, 0, ζ)": {"ζ = 0": [0, 0, 0, 25, 25, 39, 39, 43, 43, 47, 48, 51, 53, 57, 58, 59, 59, 74, 90, 90, 91, 91, 111, 120, 262, 262, 273, 280, 302, 302, 474, 486, 486, 508, 510, 510, 526, 530, 539, 547, 547, 594, 614, 639, 662, 662, 1321, 1321, 1323, 1325, 1325, 1361, 1364, 1364], "ζ = 1/2*": [21, 21, 32, 32, 34, 39, 39, 44, 44, 45, 49, 51, 51, 59, 59, 62, 64, 71, 89, 89, 91, 91, 109, 120, 258, 258, 278, 281, 309, 309, 486, 486, 496, 512, 512, 512, 522, 524, 544, 548, 548, 583, 597, 631, 664, 664, 1317, 1317, 1323, 1332, 1332, 1362, 1367, 1371], "ζ = 1": [34, 34, 35, 35, 38, 38, 44, 45, 45, 48, 50, 50, 57, 57, 60, 60, 69, 70, 87, 87, 91, 91, 106, 118, 255, 255, 276, 284, 316, 316, 476, 488, 488, 512, 512, 518, 522, 546, 550, 550, 551, 561, 565, 650, 666, 666, 1315, 1315, 1322, 1337, 1337, 1364, 1369, 1378]}}, "density_of_states": {"bin_width_cm-1": 100, "percent_of_modes": [40, 4, 9, 2, 6, 17, 7, 0, 0, 0, 0, 0, 0, 15]}, "mean_frequency_cm-1": 420, "mean_frequency_by_element_cm-1": {"Cs": 49, "Mn": 125, "H": 701}, "debye_temperature_of_the_mean_frequency_K": 805, "widest_gap_cm-1": 626, "branch_groups": [{"branches": 18, "range_cm-1": [0, 74], "kinetic_energy_percent": {"Cs": 96}}, {"branches": 6, "range_cm-1": [87, 120], "kinetic_energy_percent": {"Mn": 85, "Cs": 11}}, {"branches": 6, "range_cm-1": [247, 324], "kinetic_energy_percent": {"H": 100}}, {"branches": 16, "range_cm-1": [454, 689], "kinetic_energy_percent": {"H": 99}}, {"branches": 8, "range_cm-1": [1315, 1378], "kinetic_energy_percent": {"H": 99}}], "zero_point_energy_meV_per_atom": 78.1, "vibrational_free_energy_meV_per_atom": {"50 K": 76, "100 K": 71, "200 K": 51, "298 K": 23, "600 K": -95, "1000 K": -304}, "vibrational_entropy_J_per_K_mol_atoms": {"50 K": 7.6, "100 K": 14.5, "200 K": 23.6, "298 K": 30.2, "600 K": 44.2, "1000 K": 55.8}, "isochoric_heat_capacity_J_per_K_mol_atoms": {"50 K": 8.7, "100 K": 11.4, "200 K": 15.2, "298 K": 17.8, "600 K": 21.8, "1000 K": 23.6}, "isochoric_specific_heat_at_298_K_J_per_g_K": 0.35, "mean_on_site_force_constant_N_per_m": {"Cs": 23, "Mn": 150, "H": 39}, "rms_displacement_along_one_axis_at_298_K_Å": {"Cs": 0.182, "Mn": 0.157, "H": 0.248}, "rms_displacement_along_one_axis_at_0_K_Å": {"Cs": 0.054, "Mn": 0.06, "H": 0.183}, "rms_displacement_by_axis_at_298_K_Å": {"Cs": {"c": 0.182, "perpendicular to c": 0.183}, "Mn": {"c": 0.143, "perpendicular to c": 0.164}, "H": {"c": 0.244, "perpendicular to c": 0.249}}}, "structure": {"cell": {"a": 8.33, "c": 12.57}, "sites": [["Cs", "4a", 0, 0, 0.25], ["Cs", "8h", 0.1806, 0.6806, 0], ["Mn", "4b", 0, 0.5, 0.25], ["H", "4c", 0, 0, 0], ["H", "16l", 0.1202, 0.6202, 0.3346]], "relaxed_in": "r²SCAN", "starting_structure": "a calculated one from the Materials Project"}, "ground_state": {"method": "r²SCAN", "program": "dft", "energy_above_hull_meV_per_atom": 0, "magnetic_order": "antiferromagnetic"}, "notes_on_the_results": {"notes": ["The optical frequencies at Γ are without the shift of the longitudinal modes, which takes none above the highest.", "The zone's boundary is listed only where a wave doubles the cell. The softest mode there has 92% of its kinetic energy on Cs. Cs moves furthest.", "The forces are those of its calculated antiferromagnetic order at 0 K.", "The remaining notes are on the crystal's structure and ground state.", "Without a U, the gap in r²SCAN of a compound with moments on an open d shell can be several times too narrow."]}, "run_times": {"this_property": ["r²SCAN single point, 42 runs (spin-polarised): from 20 s to 61 s (both of those: 36 atoms, 32 k-points) on 16 vCPUs (AMD EPYC), summing to 29 min.", "PBEsol+U single point (36 atoms, 18 k-points, spin-polarised): 24 s on 4 vCPUs (AMD EPYC).", "PBEsol+U single point (36 atoms, 75 k-points, spin-polarised): 10 s on 16 vCPUs (AMD EPYC).", "PBEsol+U relaxation (36 atoms, 18 k-points, spin-polarised, 5 steps): 16 s on 16 vCPUs (AMD EPYC).", "PBEsol+U single point with band energies, 2 runs (36 atoms, 75 k-points, spin-polarised): 20 s (bands at 14 k-points) and 22 s (bands at 16 k-points) on 16 vCPUs (AMD EPYC).", "PBEsol+U DFPT permittivity and Born charges with their ground state (36 atoms, 36 k-points, further k-points of its own for the field's response, spin-polarised): 43 s on 16 vCPUs (AMD EPYC).", "phonopy, phonon spectrum and thermal properties from given force constants (18 atoms): 5 s on 4 vCPUs (AMD EPYC).", "phonopy, phonon density of states from given force constants (18 atoms): 3 s on 4 vCPUs (AMD EPYC).", "phonopy, phonon dispersion from given force constants (18 atoms): 2 s on 4 vCPUs (AMD EPYC).", "Together these used 8.2 vCPU-hours."]}}